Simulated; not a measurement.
{"formula": "Rb2MnV2O6Cl2", "space_group": "Iba2", "property": "magnetic ground state among collinear orders", "method": {"name": "r²SCAN+U (U = 1.7 eV on Mn and 1 eV on V)", "program": "dft", "known_error": "On oxides and halides with a U in our tests, it told rightly whether a magnet has a net moment or is an antiferromagnet in 158 of 184, missed measured ordered moments by 0.3 μB on average, and gave an order to 10 of 11 that really have none. Its competing phases and elements may have used any of our builds. Put on one zero, their energies agreed within 0.13 meV per atom in nine of ten, but about one magnetic run in fifty ended in another state."}, "notes": ["The moments are spins alone, and a site's is that within a sphere whose radius is about 0.4 of its atom's shortest bond.", "In our tests on oxides of divalent Mn or Ni, the gap in r²SCAN with a U was mostly too narrow, by up to 1.8 eV."], "caution": "Some of these results are doubtful; see the notes after them.", "values": {"magnetic_order": "antiferromagnetic", "kind_of_order_is_decided_in_this_method": true, "net_moment_μB_per_formula_unit": 0.0, "site_moments_μB": {"Mn": [4.1, -4.1], "V": [0.03, -0.03]}, "list_of_orders": [{"order": "the ground state's order (spins opposed in all of the Mn–Mn pairs at 5.23 Å, all at 5.43 Å and half at 9.25 Å)", "energy_meV_per_magnetic_atom": -23}, {"order": "spins opposed in half of the Mn–Mn pairs at 5.23 Å, all at 5.43 Å and half at 9.25 Å", "energy_meV_per_magnetic_atom": -16.8}, {"order": "spins opposed in all of the Mn–Mn pairs at 5.23 Å, none at 5.43 Å and none at 9.25 Å", "energy_meV_per_magnetic_atom": -12.9}, {"order": "spins opposed in all of the Mn–Mn pairs at 5.23 Å, none at 5.43 Å and all at 9.25 Å", "energy_meV_per_magnetic_atom": -12.9}, {"order": "parallel spins", "energy_meV_per_magnetic_atom": 0}]}, "structure": {"cell": {"a": 5.425, "b": 17.695, "c": 10.454}, "sites": [["Rb", "8c", 0.0063, 0.3739, 0], ["Mn", "4a", 0, 0, 0.2271], ["V", "8c", 0.0396, 0.2, 0.763], ["O", "8c", 0.0337, 0.1147, 0.2071], ["O", "8c", 0.0335, 0.1997, 0.9179], ["O", "8c", 0.1599, 0.2746, 0.2088], ["Cl", "4a", 0, 0, 0.4711], ["Cl", "4b", 0, 0.5, 0.2369]], "relaxed_in": "r²SCAN+U (U = 1.7 eV on Mn and 1 eV on V)", "starting_structure": "a calculated one from the Alexandria database"}, "ground_state": {"method": "r²SCAN+U", "program": "dft", "energy_above_hull_meV_per_atom": 16}, "notes_on_the_results": {"notes": ["By their coarse meshes of k-points, the list's energies can be several meV off.", "Another structure of this formula, one from the Materials Project in space group Cm, lies 7 meV per atom below the crystal.", "Spins are opposed in all of the Mn–Mn pairs at 5.23 Å and in all at 5.43 Å. The pairs that Cl bridges at over 140° are Mn–Cl–Mn at 5.23 Å (180°) and 5.43 Å (176°), all opposed.", "This is the lowest state found from eight collinear starts. The list's distances and energies, per Mn, are from rougher runs with fewer k-points, on the structure relaxed from parallel spins. With the full k-points, and relaxed only where that promised a gain, this state lies 23 meV per Mn below parallel spins. Relaxing this order promised next to no gain, so its structure is the one to which the parallel start relaxed. The list leaves out further states, from −10.8 up."]}}